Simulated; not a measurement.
{"formula": "ZrSi2", "space_group": "Cmcm", "property": "the elastic constants, and the bulk, shear and Young's moduli, in HSE06", "method": {"name": "small strains in HSE06, starting from the crystal as relaxed in HSE06", "program": "dft", "run_in": "HSE06", "as_run": ["The DFT code strained the relaxed crystal in HSE06. Its stresses are corrected for a coarse k-mesh by runs of r²SCAN. r²SCAN has next to no gap there, so that correction is rough. In our tests on six metals, a third fewer k-points along each axis of the coarse mesh moved the bulk modulus by up to 1% and the shear modulus by up to 17%."], "by_quantity": ["elastic constant C₁₁, elastic constant C₁₂, elastic constant C₁₃, elastic constant C₃₃, elastic constant C₄₄, elastic constant C₆₆, isotropic Poisson's ratio, isotropic shear modulus, isotropic Young's modulus: HSE06; perhaps far from converged in the k-mesh"], "in_general": "The crystal is relaxed in HSE06, with D3 dispersion if its ground state is in HSE06+D3 or has layers, chains or molecules, and strained slightly along each independent direction, in its magnetic order. Each cell's atoms are relaxed on a coarse k-mesh, and r²SCAN's change of stress on a fine one corrects for that, except in magnetic, correlated or nearly gapless insulators. The moduli are Hill's means at 0 K. The DFT code relaxes the crystal and each strained cell's atoms, and gives the stresses. Our own scripts combine them and fit the constants.", "caveats": ["A hybrid's shear constants of a metal may be far from converged on this k-mesh, and any instability may be the mesh's. In one test in PBE0, C₁₁ − C₁₂ ran from −29 to +86 GPa over five meshes."]}, "values": {"bulk_modulus_in_HSE06_in_GPa": 136, "shear_modulus_in_HSE06_in_GPa": 106, "Young's_modulus_in_HSE06_in_GPa": 252}, "structure": {"cell": {"a": 3.688, "b": 14.743, "c": 3.652}, "sites": [["Zr", "4c", 0, 0.1057, 0.25], ["Si", "4c", 0, 0.4471, 0.25], ["Si", "4c", 0, 0.7496, 0.25]], "relaxed_in": "HSE06", "starting_structure": "a measured one from the Crystallography Open Database"}, "notes_on_the_results": {"notes": ["The DFT code strained the relaxed crystal in HSE06. Its stresses are corrected for a coarse k-mesh by runs of r²SCAN. r²SCAN has next to no gap there, so that correction is rough. In our tests on six metals, a third fewer k-points along each axis of the coarse mesh moved the bulk modulus by up to 1% and the shear modulus by up to 17%.", "Elastic constants in GPa (atoms relaxed under strains of about 2%, x along a and y in the plane of a and b): C₁₁ = 256, C₁₂ = 81.5, C₁₃ = 93.3, C₂₂ = 199, C₂₃ = 67.4, C₃₃ = 310, C₄₄ = 116, C₅₅ = 133, C₆₆ = 120.", "A polycrystal, by Hill's mean: bulk modulus 136 GPa, shear modulus 106 GPa, Young's modulus 252 GPa, Poisson's ratio 0.19.", "Held at the hybrid's lattice and not its own, and with its atoms relaxed, r²SCAN gives a bulk modulus of 137 GPa and a shear modulus of 104 GPa."]}, "run_times": {"this_calculation": ["r²SCAN relaxation in a fixed cell for the elastic constants, 7 runs (6 atoms, 6,156 k-points): from 74 s to 4.2 min (both of those: 5 steps) on 16 vCPUs, summing to 17 min.", "HSE06 relaxation in a fixed cell for the elastic constants, 6 runs (6 atoms, 189 k-points): from 95 s to 4.8 min (both of those: 4 steps) on 16 vCPUs, summing to 15 min.", "r²SCAN single point for the elastic constants, 6 runs (6 atoms, 189 k-points): 3 to 4 s each on 4 vCPUs (AMD EPYC), summing to 22 s.", "r²SCAN single point for the elastic constants, 6 runs (6 atoms, 6,156 k-points): 15 to 30 s each on 16 vCPUs, summing to 2.1 min.", "Together these used 9.1 vCPU-hours."]}}